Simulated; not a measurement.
{"formula": "HfZr5Zn6", "space_group": "Cmmm", "property": "relaxed structure and formation energy", "method": {"name": "r²SCAN", "program": "dft", "known_error": "On alloys and other crystals with few anions or none in our tests, it missed measured formation enthalpies by 0.05 eV per atom and volumes by 1.5% on average. Its competing phases and elements may have used any of our builds. Put on one zero, their energies agreed within 0.13 meV per atom in nine of ten, but about one magnetic run in fifty ended in another state."}, "notes": ["A learned potential took the relaxation's first steps, and DFT finished it. No distortion of lower symmetry was looked for, except any that an order of spins or orbitals brings, so the crystal may be unstable against one.", "The values with spin–orbit coupling rest on a further run, with no atom moved. All the others leave it out.", "The hull is built from a list of measured and predicted phases of these elements, in the same method. Most of those were relaxed by a learned potential and then loosely by DFT, which in a few left the potential's cell as it was.", "In our tests the cohesive energies of 22 transition metals missed by 0.4 eV per atom on average, and a compound carries its elements' errors in proportion.", "The states at the Fermi level are averaged over about 0.1 eV.", "A label such as Zr1 counts that element's sites, in the structure's order.", "The formation energy is relative to hcp Hf, ω-Zr (lower in r²SCAN than its usual form) and hcp Zn.", "Our list of phases has no other structure of this formula, so none was compared."], "values": {"formation_energy_eV_per_atom": -0.308, "energy_above_hull_meV_per_atom": 6, "cohesive_energy_eV_per_atom": 3.94, "band_gap_eV": 0.0, "states_at_fermi_level_per_eV_per_atom": 0.16, "unenhanced_sommerfeld_coefficient_mJ_per_K2_per_mol_of_atoms": 0.39, "density_g_per_cm3": 7.8, "volume_Å3_per_atom": 18.23, "magnetic_order": "none", "formation_energy_with_spin_orbit_eV_per_atom": -0.309, "band_gap_with_spin_orbit_eV": 0.0, "states_at_fermi_level_with_spin_orbit_per_eV_per_atom": 0.16, "dimensions_of_bonding": 3, "is_polar": false, "nearest_neighbours_Å": {"Hf–Zn": 2.84, "Zr–Zn": 2.86}, "neighbours": {"Hf": "8 Zn (4 at 2.84 and 4 at 2.87 Å) and 6 Zr (4 at 3.31 and 2 at 3.32 Å)", "Zr1": "8 Zn (4 at 2.87 and 4 at 2.88 Å), 2 Hf at 3.32 Å and 4 Zr at 3.33 Å", "Zr2": "8 Zn (6 at 2.86 and 2 at 2.88 Å), 2 Hf at 3.31 Å and 4 Zr (2 at 3.32 and 2 at 3.33 Å)", "Zr3": "8 Zn (6 at 2.88 and 2 at 2.89 Å) and 6 Zr (2 at 3.29, 2 at 3.32 and 2 at 3.33 Å)", "Zn1": "6 Zr (2 at 2.86, 2 at 2.88 and 2 at 2.89 Å), 2 Hf at 2.87 Å and 6 Zn (5 at 3.30 and 1 at 3.34 Å)", "Zn2": "1 Hf at 2.84 Å, 7 Zr (2 at 2.86, 1 at 2.87 and 4 at 2.88 Å) and 6 Zn at 3.28 to 3.36 Å"}, "lowest_mixture_of_other_formulas": [{"formula": "ZrZn", "space_group": "Pm-3m", "share_of_atoms": 0.75, "formation_energy_eV_per_atom": -0.322, "structure_is_from": "the Materials Project"}, {"formula": "Hf2Zn", "space_group": "I4/mmm", "share_of_atoms": 0.125, "formation_energy_eV_per_atom": -0.202, "structure_is_from": "the Materials Project"}, {"formula": "ZrZn2", "space_group": "Fd-3m", "share_of_atoms": 0.125, "formation_energy_eV_per_atom": -0.374, "structure_is_from": "the Materials Project"}], "energy_above_that_mixture_meV_per_atom": 6}, "structure": {"cell": {"a": 4.688, "b": 14.06, "c": 6.636}, "sites": [["Hf", "2a", 0, 0, 0], ["Zr", "2d", 0, 0, 0.5], ["Zr", "4i", 0, 0.3339, 0], ["Zr", "4j", 0, 0.332, 0.5], ["Zn", "4l", 0, 0.5, 0.2485], ["Zn", "8n", 0, 0.1653, 0.247]], "relaxed_in": "r²SCAN", "before_relaxation": {"source": "a calculated one from the Alexandria database", "space_group": "Cmmm", "cell": {"a": 4.725, "b": 14.164, "c": 6.655}, "sites": [["Hf", "2a", 0, 0, 0], ["Zr", "2d", 0, 0, 0.5], ["Zr", "4i", 0, 0.3338, 0], ["Zr", "4j", 0, 0.332, 0.5], ["Zn", "4l", 0, 0.5, 0.2487], ["Zn", "8n", 0, 0.1655, 0.2473]]}}, "notes_on_the_results": {"notes": ["The relaxed crystal is itself among the listed phases, one from Alexandria.", "No lower state came from starting with parallel spins.", "It has no gap, as the valence and conduction bands overlap, by at least 0.58 eV.", "With spin–orbit coupling it has no gap, as the valence and conduction bands overlap by at least 0.54 eV. Without it there is none, as they overlap by at least 0.58 eV. The two overlaps come from different k-points, so a change in them needn't all be the coupling's."]}, "run_times": {"relaxation_and_ground_state": ["The learned potential PET-MAD, first guess at the structure, which DFT may not use (12 atoms): 14 s on 4 vCPUs (AMD EPYC).", "r²SCAN single point, 4 runs (12 atoms): from 14 s (144 k-points, light settings) to 24 s (144 k-points, spin-polarised, light settings) on 4 vCPUs (AMD EPYC), summing to 84 s.", "r²SCAN single point (12 atoms, 432 k-points): 11 s on 16 vCPUs (AMD EPYC).", "r²SCAN relaxation (12 atoms, 200 k-points, 4 steps): 10 s on 16 vCPUs (AMD EPYC).", "r²SCAN single point with band energies, 2 runs (12 atoms, 192 k-points): 14 s (bands at 188 k-points) and 21 s (bands at 622 k-points) on 16 vCPUs (AMD EPYC).", "r²SCAN single point with band energies (12 atoms, 192 k-points, bands at 45 k-points): 26 s on 4 vCPUs (AMD EPYC).", "r²SCAN single point with density of states (12 atoms, 72 k-points, 576-point k-mesh for the density of states): 10 s on 16 vCPUs (AMD EPYC).", "r²SCAN+SOC single point with density of states (12 atoms, 72 k-points, 576-point k-mesh for the density of states): 31 s on 16 vCPUs (AMD EPYC).", "r²SCAN+SOC single point with band energies (12 atoms, 72 k-points, bands at 12 k-points): 15 s on 16 vCPUs (AMD EPYC).", "Together these used 38 vCPU-minutes."]}}